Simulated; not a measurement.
{"formula": "MnIrCuGa", "space_group": "F-43m", "property": "magnetic ground state among collinear orders", "method": {"name": "r²SCAN", "program": "dft", "known_error": "On metals of V to Ni other than oxides and halides in our tests, it told rightly whether a magnet has a net moment or is an antiferromagnet in 82 of 96, made strong magnets' net moments 14% too large on average, and gave moments to 13 of 22 that have no magnetic order. Its competing phases and elements may have used any of our builds. Put on one zero, their energies agreed within 0.13 meV per atom in nine of ten, but about one magnetic run in fifty ended in another state."}, "notes": ["The moments are spins alone, and a site's is that within a sphere whose radius is about 0.4 of its atom's shortest bond.", "The values with spin–orbit coupling rest on a further run, with no atom moved and the spins started along c. All the others leave it out.", "Plain r²SCAN's moments in the antiferromagnetic metals that we tested were about right where the measured ones are large, but 1 to 2 μB too high where those are about 2 μB or less. Plain r²SCAN also gives moments, small or large, to many metals that have no magnetic order."], "caution": "Some of these results are doubtful; see the notes after them.", "structure": {"cell": {"a": 5.988}, "sites": [["Mn", "4a", 0, 0, 0], ["Ir", "4b", 0.5, 0.5, 0.5], ["Cu", "4c", 0.25, 0.25, 0.25], ["Ga", "4d", 0.75, 0.75, 0.75]], "relaxed_in": "r²SCAN", "starting_structure": "a calculated one from the Open Quantum Materials Database"}, "values": {"magnetic_order": "antiferromagnetic", "kind_of_order_is_decided_in_this_method": true, "net_moment_μB_per_formula_unit": 0.0, "site_moments_μB": {"Mn": [3.77, -3.77], "Ir": [0.06, -0.06]}, "with_spin_orbit": {"sizes_of_spin_moments_μB": {"Mn": 3.77}}, "without_it_on_the_same_k_points": {"sizes_of_spin_moments_μB": {"Mn": 3.77}}, "list_of_orders": [{"order": "the ground state's order (spins opposed in half of the Mn–Mn pairs at 4.23 Å and all at 5.98 Å)", "energy_meV_per_magnetic_atom": -90}, {"order": "parallel spins", "energy_meV_per_magnetic_atom": 0}, {"order": "spins opposed in 2/3 of the Mn–Mn pairs at 4.23 Å and 1/3 at 5.98 Å", "energy_meV_per_magnetic_atom": 84}, {"order": "spins opposed in 2/3 of the Mn–Mn pairs at 4.23 Å and none at 5.98 Å", "energy_meV_per_magnetic_atom": 164}]}, "ground_state": {"method": "r²SCAN", "program": "dft", "energy_above_hull_meV_per_atom": 58}, "notes_on_the_results": {"notes": ["By their coarse meshes of k-points, the list's energies can be several meV off.", "Spins are opposed in half of the Mn–Mn pairs at 4.23 Å and in all at 5.99 Å. The spins form alternating (111) layers, 3.5 Å apart.", "This is the lowest state found from four collinear starts. The list's distances and energies, per Mn, are from rougher runs with fewer k-points, on the structure relaxed from parallel spins. With the two compared states relaxed and with the full k-points, this state lies 86 meV per Mn below parallel spins.", "In its magnetic order, a distortion strains the crystal by up to 0.3%, which is averaged out in the structure that is given."]}}